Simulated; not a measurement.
{"formula": "V3PtN", "space_group": "Pm-3m", "property": "magnetic moments under pressure", "method": {"name": "r²SCAN, from cells of slightly less and more volume with the shape and atoms relaxed, at 0 K", "program": "dft", "known_error": "In our tests of r²SCAN on three strongly magnetic metals, the net moment's fall with pressure was within 12% of the measured one in two of them, but three times too small in YFe₂, and in 29 crystals whose d ln m/d ln V was 1 or more, another meta-GGA found no magnetic order in half, and typically differed by a factor of two in the rest."}, "notes": ["The values leave out spin–orbit coupling.", "The remaining notes are on the crystal's structure and ground state.", "r²SCAN can give a metal moments that are too large, or that the real one lacks, and can choose the wrong order."], "caution": "The crystal's structure or ground state is in some doubt; see the notes after the results.", "values": {"log_moment_slope_with_log_volume": 2.64, "hydrostatic_bulk_modulus_GPa": 226}, "structure": {"cell": {"a": 3.941}, "sites": [["V", "3c", 0, 0.5, 0.5], ["Pt", "1a", 0, 0, 0], ["N", "1b", 0.5, 0.5, 0.5]], "relaxed_in": "r²SCAN", "starting_structure": "a calculated one from the Alexandria database"}, "ground_state": {"method": "r²SCAN", "program": "dft", "energy_above_hull_meV_per_atom": 0, "magnetic_order": "antiferromagnetic"}, "notes_on_the_results": {"notes": ["With 2% less and more volume (steps of 0.02 in ln V), and the shape and atoms relaxed, in the same magnetic order, the pressure changes by +4.73 and −4.30 GPa, which is a bulk modulus of 226 GPa.", "The integral of the spin density's size, which is 0.72 μB per atom, changes by −5.28% when squeezed and by +5.29% when stretched, so d ln m/d ln V is 2.64.", "The remaining notes are on the crystal's structure and ground state.", "In its magnetic order, a distortion strains the crystal by up to 0.5% and shifts atoms by up to 0.03 Å, which is averaged out in the structure that is given."]}, "run_times": {"this_property": ["r²SCAN relaxation in a fixed cell, 6 runs (10 atoms, 700 k-points, spin-polarised): from 21 s (1 step) to 38 s (4 steps) on 16 vCPUs (AMD EPYC), summing to 3.0 min."]}}